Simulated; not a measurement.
{"formula": "GdScO3", "space_group": "Pnma", "property": "an insulator's band gap by Slater's half-occupation idea, a semilocal stand-in for GW", "method": {"name": "the DFT-1/2 method, starting from the crystal as relaxed in r²SCAN", "program": "VASP 6.6.1; Quantum ESPRESSO 7.5 for the free atoms' tabulated potentials", "run_in": "PBEsol-1/2", "in_general": "Ferreira, Marques and Teles's method (2008) adds to PBEsol the change in an atom's potential on losing half an electron, cut off to give the widest gap. It is self-consistent, without spin–orbit coupling. Quantum ESPRESSO's atomic code gives that change in the potential, and VASP the levels. Our own scripts trim the change, add it to the PAW data, choose the shells and radii, and find the band edges.", "caveats": ["Its base functional and its rule for d shells were kept here partly because the alternatives overshot measured gaps further, and this crystal may have been among those compared."]}, "caution": "Some of these results are doubtful; see the notes after them.", "values": {"band_gap_in_PBEsol-1/2_in_eV": 4.82, "excess_of_the_least_direct_gap_over_the_band_gap_in_PBEsol-1/2_in_eV": 0.02}, "structure": {"cell": {"a": 5.75, "b": 7.944, "c": 5.479}, "sites": [["Gd", "4c", 0.0609, 0.25, 0.4819], ["Sc", "4a", 0, 0, 0], ["O", "4c", 0.4498, 0.25, 0.6221], ["O", "8d", 0.1953, 0.5638, 0.6929]], "relaxed_in": "r²SCAN", "starting_structure": "a measured one from the Crystallography Open Database"}, "notes_on_the_results": {"notes": ["Band gap in PBEsol-1/2, by VASP, on the structure and in the magnetic order that r²SCAN gave: 4.82 eV, indirect, from a point near k = (0.12, 0.5, 0.39) to Γ. The least direct gap is 4.84 eV, at a point near k = (0, 0.17, 0). Here k is in the reciprocal axes of the conventional cell.", "In plain PBEsol, the valence top's projection on the atoms' orbitals is 93% O p. Half an electron was taken from O 2p.", "The radii were scanned on a coarser k-mesh, where plain PBEsol gives a gap of 3.29 eV. With O 2p's potential cut off at 1.31, 1.54 and 1.80 Å, the gap is 4.75, 4.83 and 4.75 eV, against 3.29 without it, so 1.54 Å was taken. With Gd 4f's potential cut off at 0.46, 0.54 and 0.63 Å, the gap is 4.25, 3.97 and 3.70 eV, against 4.83 without it, so it was left out.", "With the correction, the projection is 86% Gd f and 14% O p at the valence top, and 99% Gd f at the conduction bottom. Both edges have much Gd f in them. The correction lowers all of a shell's orbitals alike, so the method is unreliable for such a gap.", "The method is poor for magnets. In our tests the gaps of Fe₂O₃, MnO and NiO lay 0.6, 1.6 and 3.3 eV under the measured ones, Cr₂O₃'s wasn't widened, and CoO's and EuO's stayed closed. Both spins have the same correction here, but Doumont, Tran and Blaha (2019) did little better on the first five with one that depends on the spin.", "Band gap in r²SCAN itself, by our DFT code in the ground state: 4.62 eV, direct, at Γ.", "Moments within atomic spheres in PBEsol-1/2: Gd 6.82 μB (r²SCAN has 6.85)."], "on_the_method": {"caveats": ["With the correction, the projection is 86% Gd f and 14% O p at the valence top, and 99% Gd f at the conduction bottom. Both edges have much Gd f in them. The correction lowers all of a shell's orbitals alike, so the method is unreliable for such a gap.", "The method is poor for magnets. In our tests the gaps of Fe₂O₃, MnO and NiO lay 0.6, 1.6 and 3.3 eV under the measured ones, Cr₂O₃'s wasn't widened, and CoO's and EuO's stayed closed. Both spins have the same correction here, but Doumont, Tran and Blaha (2019) did little better on the first five with one that depends on the spin."]}}, "run_times": {"this_calculation": ["VASP, PBEsol-1/2 ground state and band-edge search, with the coarser runs that choose the correction (20 atoms, 36 k-points, spin-polarised): 96 min on 16 vCPUs (AMD EPYC)."]}}